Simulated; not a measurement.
{"formula": "EuPd2Pt3", "space_group": "P6/mmm", "property": "Bader charges", "method": {"name": "r²SCAN, with Bader's analysis of the density", "program": "our DFT code", "known_error": "In our tests on over 100 crystals, our DFT code's and VASP's mean charges of an element differed by 0.01 e in the median, and by about 0.3 e at most, in perchlorates, where our DFT code's match a calculation with all the electrons."}, "notes": ["A Bader charge is not an oxidation state: in a salt it's usually smaller, and in an alloy it also counts how the atoms share the space.", "Our own script averages the atoms' charges, and gives any maximum of the density on a bond between two like atoms of a non-metal or metalloid to those atoms.", "Electrons between the atoms, as in an electride, count as an atom's unless the density has a maximum there.", "The values leave out spin–orbit coupling.", "The remaining notes are on the crystal's structure and ground state.", "r²SCAN puts Eu's filled 4f levels too high, which narrows the gap of a compound of divalent Eu or closes it, and its volume can be 5% too small. It also binds trivalent Eu too weakly, by about 0.6 eV for each Eu atom beyond its usual error, in our test against measurement.", "r²SCAN can choose the wrong magnetic order in a metal."], "caution": "The crystal's structure or ground state is in some doubt; see the notes after the results.", "structure": {"cell": {"a": 5.352, "c": 4.419}, "sites": [["Eu", "1a", 0, 0, 0], ["Pd", "2c", "1/3", "2/3", 0], ["Pt", "3g", 0.5, 0, 0.5]], "relaxed_in": "r²SCAN", "starting_structure": "a calculated one from the Open Quantum Materials Database"}, "values": {"mean_charges_e": {"Eu": 1.55, "Pd": -0.16, "Pt": -0.41}, "mean_basin_volumes_Å3": {"Eu": 18.2, "Pd": 16.3, "Pt": 19.6}}, "ground_state": {"method": "r²SCAN", "program": "our DFT code", "energy_above_hull_meV_per_atom": 0, "magnetic_order": "antiferromagnetic", "kind_of_order_is_decided_in_this_method": false}, "notes_on_the_results": {"notes": ["The remaining notes are on the crystal's structure and ground state.", "The magnetic order is undecided, since the lowest states are too close to rank with confidence."]}, "run_times": {"this_property": ["Our DFT code, r²SCAN single point with Bader charges (12 atoms, 600 k-points, spin-polarised): 2.1 min on 16 vCPUs (Intel Xeon)."]}}